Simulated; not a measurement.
{"formula": "La3AuO6", "space_group": "P2/m", "property": "electric field gradients and quadrupole couplings", "method": {"name": "r²SCAN", "program": "dft", "known_error": "These runs use's own PAW data, which differ from the ground state's."}, "notes": ["The gradients are for atoms at rest. Vzz is the tensor's principal value of largest size. A coupling is the size of eQVzz/h, for the isotope's tabulated quadrupole moment Q (Stone, IAEA, INDC(NDS)-0833, 2021). A site's number counts its element's sites in the structure's order.", "Spin–orbit coupling is left out, which can move the gradients at and beside Au. In our tests it moved some heavy elements' by next to nothing, and Bi's in Bi₂Se₃ by over half.", "The remaining notes are on the crystal's structure and ground state.", "In our tests on compounds of Rh, Ir, Pd, Pt or Au with oxygen or a halogen, the gap in r²SCAN was typically 30 to 50% narrower than HSE06's, which may itself be too wide."], "values": {"sites": {"La1": {"Vzz_1e21_V_per_m2": -14.0, "asymmetry": 0.68, "isotope": "139La", "quadrupole_coupling_size_MHz": 69.9, "highest_NQR_line_MHz": 14.2}, "La2": {"Vzz_1e21_V_per_m2": 10.1, "asymmetry": 0.41, "isotope": "139La", "quadrupole_coupling_size_MHz": 50.3, "highest_NQR_line_MHz": 10.6}, "Au": {"Vzz_1e21_V_per_m2": 18.3, "asymmetry": 0.13, "Vzz_axis": "at 87° to its shortest bond (to O)", "isotope": "197Au", "quadrupole_coupling_size_MHz": 242, "highest_NQR_line_MHz": 121}, "O1": {"Vzz_1e21_V_per_m2": 1.09, "asymmetry": 0.17, "isotope": "17O", "quadrupole_coupling_size_MHz": 0.674, "highest_NQR_line_MHz": 0.201}, "O2": {"Vzz_1e21_V_per_m2": 12.7, "asymmetry": 0.19, "isotope": "17O", "quadrupole_coupling_size_MHz": 7.88, "highest_NQR_line_MHz": 2.35}}}, "structure": {"cell": {"a": 3.993, "b": 5.75, "c": 6.978, "beta": 104.17}, "sites": [["La", "1a", 0, 0, 0], ["La", "2n", 0.3859, 0.5, 0.726], ["Au", "1c", 0, 0, 0.5], ["O", "2j", 0.5, 0.2536, 0], ["O", "4o", 0.1378, 0.2494, 0.3335]], "relaxed_in": "r²SCAN", "starting_structure": "a calculated one, made by putting other elements into a structure from the Materials Project or the Crystallography Open Database and relaxing it with the learned potential PET-OMat"}, "ground_state": {"method": "r²SCAN", "program": "dft", "energy_above_hull_meV_per_atom": 0, "magnetic_order": "none"}, "notes_on_the_results": {"notes": ["By Löwdin's projections in the DFT code, Au's d orbitals hold 9.01 electrons, and dxy + dx²−y² − (dxz + dyz)/2 − dz² is −0.64, with z along the axis of Vzz. These counts move charge from anions to cations, so they compare only between sites with like neighbours, and to about 0.03 electron. A positive imbalance makes Vzz more positive, but uneven p orbitals, which aren't counted, often outweigh it.", "The gradient at Au is less sure than the known error says. Those of linear gold(I) were 11 to 38% too small, and those of square-planar gold(III) up to 1.9 mm/s off, most of all where the measured one is near zero.", "The remaining notes are on the crystal's structure and ground state.", "The crystal's relaxation began in space group P-1 with 10 atoms in the primitive cell, and ended within 0.03 Å of the higher symmetry of space group P2/m."]}, "run_times": {"this_property": ["r²SCAN single point with electric field gradients (10 atoms, 256 k-points): 60 s on 4 vCPUs (Intel Xeon).", "r²SCAN single point (10 atoms, 256 k-points): 10 s on 16 vCPUs (AMD EPYC).", "Together these used 6.7 vCPU-minutes."]}}